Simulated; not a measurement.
{"formula": "MgTiCu4Zn2", "space_group": "P4/mmm", "property": "Bader charges", "method": {"name": "r²SCAN, with Bader's analysis of the density", "program": "our DFT code", "known_error": "In our tests on over 100 crystals, our DFT code's and VASP's mean charges of an element differed by 0.01 e in the median, and by about 0.3 e at most, in perchlorates, where our DFT code's match a calculation with all the electrons."}, "notes": ["Sites are numbered by element in the order of the structure's list, and are given only where an element's atoms differ by 0.05 e or more.", "A Bader charge is not an oxidation state: in a salt it's usually smaller, and in an alloy it also counts how the atoms share the space.", "Our own script averages the atoms' charges, and gives any maximum of the density on a bond between two like atoms of a non-metal or metalloid to those atoms.", "Electrons between the atoms, as in an electride, count as an atom's unless the density has a maximum there."], "values": {"mean_charges_e": {"Mg": 1.6, "Ti": 1.37, "Cu": -0.67, "Zn": -0.14}, "charges_of_unlike_sites_e": {"Zn1": -0.04, "Zn2": -0.25}, "mean_basin_volumes_Å3": {"Mg": 5.4, "Ti": 10.1, "Cu": 15.7, "Zn": 14.3}}, "structure": {"cell": {"a": 4.243, "c": 5.937}, "sites": [["Mg", "1a", 0, 0, 0], ["Ti", "1d", 0.5, 0.5, 0.5], ["Cu", "4i", 0, 0.5, 0.2596], ["Zn", "1b", 0, 0, 0.5], ["Zn", "1c", 0.5, 0.5, 0]], "relaxed_in": "r²SCAN", "starting_structure": "a calculated one from the Open Quantum Materials Database"}, "ground_state": {"method": "r²SCAN", "program": "our DFT code", "energy_above_hull_meV_per_atom": 55, "magnetic_order": "none"}, "run_times": {"this_property": ["Our DFT code, r²SCAN single point with Bader charges (8 atoms, 768 k-points): 25 s on 4 vCPUs (AMD EPYC)."]}}